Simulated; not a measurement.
{"formula": "LaCuGe2", "space_group": "Cmcm", "property": "Seebeck coefficient against doping and temperature", "of": {"carriers": "holes"}, "method": {"name": "Boltzmann equation at a constant relaxation time, on HSE06's bands with spin–orbit coupling, as our own script fitted them to its levels and r²SCAN's", "program": "The DFT code and BoltzTraP2 26.3.1", "known_error": "In our tests on five undoped semimetals at 300 K, it had the wrong sign in two, and missed the measured coefficients by 8 to 79 μV/K, while it gave another, Fe₂VAl, a false gap of about 1 eV. In later tests with the DFT code on ScAs and WSi₂, whose bands overlap by over 1 eV, it had the right signs, and missed their small coefficients by up to 7 μV/K. Our only test on a doped crystal whose bands overlap by over 0.1 eV in r²SCAN was Cu₃SbSe₄, which is really a semiconductor, and there it missed measured coefficients by up to 370 μV/K."}, "notes": ["Each mass is that of one parabolic band with as many holes and the same conductivity or Seebeck coefficient. Those are of the holes alone, and count the undoped crystal's own among them.", "The values without an axis are for grains of all orientations side by side.", "While one sign of carrier conducts, the coefficient depends on how the relaxation time changes with energy, and not on its length. The second set of values has scattering in proportion to the density of states, which in doped crystals missed measurements by more, nearly always falling short, and sometimes had the wrong sign. Among undoped semimetals it had the measured sign in CoSi, NbP, NbAs, TaAs and ScAs, but on r²SCAN's bands not in Fe₂VAl.", "Doping only moves the Fermi level in the static crystal's bands, which is crude at 10²¹ per cm³. Phonon drag and polarons are left out, and whether the crystal can be so doped or so heated isn't calculated."], "caution": "Some of these results are doubtful; see the notes after them.", "values": {"seebeck_coefficient_microvolt_per_K": null}, "structure": {"cell": {"a": 4.4, "b": 17.213, "c": 4.249}, "sites": [["La", "4c", 0, 0.1062, 0.25], ["Cu", "4c", 0, 0.3212, 0.25], ["Ge", "4c", 0, 0.4603, 0.25], ["Ge", "4c", 0, 0.7515, 0.25]], "relaxed_in": "r²SCAN", "starting_structure": "a calculated one from the Materials Project"}, "ground_state": {"method": "r²SCAN", "program": "dft", "energy_above_hull_meV_per_atom": 0, "magnetic_order": "none"}, "notes_on_the_results": {"notes": ["The fit to HSE06's levels misses by more than our check allows. The interpolation misses further points by about 18 meV and puts a band edge 48 meV beyond every calculated level, which is more than our check allows. So the figures are only a guide, and aren't counted as this crystal's values.", "The bands are r²SCAN's, corrected by a fit to HSE06's own levels at 73 k-points. Near the edges the fit misses a point that is left out of it by about 42 meV, on average.", "The bands have an overlap of 0.85 eV, against an overlap of 0.68 eV in r²SCAN with spin–orbit coupling. A narrow gap or an overlap can change much with the method, and these results with it. HSE06 was made self-consistent on a thin k-mesh, which can widen a narrow gap by about 0.05 eV. HSE06 places f bands only roughly, so these results would be unreliable if the narrow f bands of La lay near a band edge, which this calculation doesn't tell.", "Within 0.3 eV of their top, the valence bands have maxima at a point near k = (0, 0, 0.19) (2 valleys), at a point near k = (0.11, 0.99, 0.1) (4 valleys, 0.10 eV lower), at a point near k = (0, 1, 0.13) (2 valleys, 0.23 eV lower) and at a point near k = (0.3, 0.99, 0) (2 valleys, 0.26 eV lower). Here k is in the reciprocal axes of the conventional cell. Valleys with a barrier of under 15 meV between them count as one.", "BoltzTraP2 interpolated the bands from 796 k-points that symmetry leaves distinct, and misses further points in and around the overlap by about 18 meV.", "If the real crystal has a gap, even HSE06 may leave it too narrow or closed, since the structure was relaxed without one, which can move the bonds that set it.", "The undoped crystal's own electrons and holes change the coefficient by 10 μV/K or more up to 10²¹ per cm³ at 300 K, up to 10²¹ at 600 K and up to 10²¹ at 900 K, and the second set's often at heavier doping and lower temperature too. Those values, of which some even have their sign reversed, hang on the overlap, and on giving electrons and holes the same relaxation time.", "The undoped values hang on the overlap, and the coefficient above all on the assumption that electrons and holes have the same relaxation time. At 300 and 600 K the two sets disagree even in its sign, so the bands alone don't settle it.", "No doping that was calculated gives the coefficient the carriers' own sign, so they have no power factor."]}, "run_times": {"this_property": ["r²SCAN+SOC single point with band energies, 13 runs (8 atoms, 320 k-points): from 22 s (bands at 9 k-points) to 35 s (bands at 87 k-points) on 16 vCPUs (AMD EPYC), summing to 6.2 min.", "Gaussian-process model of a hybrid's correction to the bands, 5 runs: 1 to 2 s each on 4 vCPUs, summing to 9 s.", "HSE06+SOC single point with band energies, 4 runs (8 atoms, 20 k-points, light settings): from 8.0 min (bands at 15 k-points) to 10 min (bands at 19 k-points) on 16 vCPUs (AMD EPYC), summing to 36 min.", "BoltzTraP2, band interpolation and Boltzmann transport (8 atoms, 10 bands, 796 irreducible k-points): 34 s on 4 vCPUs (Intel Xeon).", "BoltzTraP2, band interpolation and search for valleys (8 atoms, 10 bands, 796 irreducible k-points): 29 s on 4 vCPUs (Intel Xeon).", "Together these used 11 vCPU-hours."]}}